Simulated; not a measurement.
{"material": "amorphous P₁₀Se₇₇S₁₃", "family": "infrared chalcogenide glasses", "design": {"base": "Se", "second": "P", "second_percent": 10, "third": "S", "third_percent": 13, "fourth": null, "fourth_percent": 0}, "nominal_atomic_percent": {"P": 10.0, "S": 13.0, "Se": 77.0}, "method": "A learned potential (a NEP) cooled 6 melts of about 100 atoms (starting temperature 1200 K) at 0.7 K/ps, under 0.3 GPa, and another, PET-MAD, annealed them. r²SCAN+rVV10 then relaxed each glass's atoms and volume at 0 K. The melts were cooled under a load, which was chosen to bring six trial glasses near their measured densities. So fast a quench leaves more disorder than a real glass has, and the composition may really crystallise or unmix. The cells were relaxed in r²SCAN+rVV10 at one k-point, without spin, first by VASP and then more tightly by our DFT code, which moved a cell's atoms by up to 1.98 Å. The density, the neighbours, the spectrum and HSE06's levels are our DFT code's, of the cells as it left them. The moduli, the formation energy and any dielectric constant are VASP's, of the cells as VASP had left them. A cell counts as relaxed if no force is over 0.15 eV/Å. A learned potential proposes how the ions follow a strain or a field, and directions in which it slides are pinned. That can leave one cell's modulus a fifth too high. The moduli are Voigt's averages, an upper bound. Neighbours are counted within 0.4 Å of the sum of their covalent radii but not across four-membered rings, and their means are over the atoms. The mean bond length averages each kind of bond's median. The formation energy is from the elements' crystals and molecules, whose runs had their own cutoff and k-meshes, with no correction. The electrons' responses are plain r²SCAN's. The spectrum is our DFT code's, of independent electrons on a 2×2×2 mesh, with the empty bands raised by HSE06's shift. Tauc's line is fitted where α is 100,000 to 400,000 per cm. The index is at 1550 nm, from that spectrum alone. The index leaves out the defects' absorption, below the Tauc gap or under 0.25 eV in r²SCAN. From that cut up to the foot of the range of Tauc's fit, or to 0.2 eV above the cut if that is higher, ε₂ is capped by a curve of Tauc's form, (1 − cut/E)², which is scaled to meet the spectrum there, so that ε₂ falls to zero with no step. That shape is a choice. The index's standard error holds the cut and the cap still. A nearly gapless cell's index can be a fifth from the others'. The gap between a cell's HSE06 levels is left out where its gap at Γ in r²SCAN+rVV10 is under 0.25 eV, as such a cell may have a lower state with spin. In plain r²SCAN the mean gap of the cells whose HSE06 gaps are given is 1.15 eV at Γ, but 1.09 eV on the spectrum's mesh, so a gap at Γ can overstate a cell's band gap.", "check_against_measurements": {"summary": "Against measurements on chalcogenide films and glasses, this method's mean error, and its root-mean-square error in a change, were: density 3% low and 4% (32 cases, and 1 with no value); Young's modulus 14% low and 20% (32 cases); index 7% high and 11% (18 cases); dielectric constant κ 4% high and 24% (8 cases, and 2 with no value); Tauc gap 22% low and 29% (27 cases). Over amorphous materials of all sorts, they were 1% high and 2% for 50 bond lengths, and 1% high and 13% for 53 coordination numbers. Between like materials the Tauc gap did no better than predicting no change. There were too few cases to judge dielectric constant κ. No formation energy or thermal conductivity was compared. The check didn't have the cap on the spectrum, or our DFT code's relaxation, spectra and levels, so the errors with those are untested.", "properties": {"density": {"bar": "met", "least_change_taken_as_resolved": "10%"}, "Young's modulus": {"bar": "missed, with an error in a change of 20%, against a bar of 13% and 44% for predicting no change", "least_change_taken_as_resolved": "22%"}, "refractive index": {"bar": "missed, with an error in a change of 11%, against a bar of 3.5% and 22% for predicting no change", "least_change_taken_as_resolved": "13%"}, "mean bond length": {"bar": "missed, with an error in a change of 2.7% among films, against a bar of 2% and 22% for predicting no change", "least_change_taken_as_resolved": "4%"}, "mean coordination number": {"bar": "missed, with an error in a change of 13% (15% among films), against a bar of 10% and 69% for predicting no change", "least_change_taken_as_resolved": "17%"}}, "failed": {"Tauc gap, between like materials": "an error in a change of 29%, against a bar of 9% and 24% for predicting no change"}}, "density_g_per_cm3": {"mean": 3.702, "standard_error": 0.027, "cells": 6}, "youngs_modulus_gpa": null, "refractive_index": {"mean": 2.514, "standard_error": 0.02, "cells": 6}, "static_dielectric_constant": {"mean": 8.59, "standard_error": 0.073, "cells": 2}, "tauc_gap_ev": {"mean": 1.636, "standard_error": 0.023, "cells": 6}, "mean_coordination": {"mean": 2.097, "standard_error": 0.003, "cells": 6}, "mean_bond_length_angstrom": {"mean": 2.299, "standard_error": 0.001, "cells": 6}, "formation_energy_ev_per_atom": {"mean": 0.065, "standard_error": 0.003, "cells": 6}, "reuss_lower_bound_on_youngs_modulus_gpa": null, "neighbours": {"P": {"P": {"number": 0.067, "median_distance_angstrom": 2.274}, "S": {"number": 0.95, "median_distance_angstrom": 2.119}, "Se": {"number": 2.467, "median_distance_angstrom": 2.283}}, "S": {"P": {"number": 0.731, "median_distance_angstrom": 2.119}, "S": {"number": 0.077, "median_distance_angstrom": 2.042}, "Se": {"number": 0.974, "median_distance_angstrom": 2.216}}, "Se": {"P": {"number": 0.32, "median_distance_angstrom": 2.283}, "S": {"number": 0.165, "median_distance_angstrom": 2.216}, "Se": {"number": 1.485, "median_distance_angstrom": 2.356}}}, "spectrum": {"note": "Near and below the gap it includes the defect states that so fast a quench leaves. There one cell's transition can dominate, and so coarse a mesh can exaggerate it. Points that those lowest transitions dominate are left out.", "photon_energy_ev": [1.1, 1.6, 2.1, 2.6, 3.1, 3.6, 4.1, 4.6], "epsilon_2": [0.177, 0.234, 1.034, 3.883, 6.047, 7.133, 7.283, 6.743]}, "each_cells_hse06_gap_between_levels_at_gamma_ev": [1.75, 1.628, null, 1.206, 1.846, 1.889], "hse06_shift_of_the_spectrum_ev": 0.574, "each_cells_refractive_index": [2.536, 2.547, 2.53, 2.425, 2.557, 2.49], "notes_on_the_results": {"why_null": "Values of youngs_modulus_gpa and reuss_lower_bound_on_youngs_modulus_gpa that aren't known to be sound are left out.", "remarks": ["Cell 3 gave no response to a field. As VASP had left it, its gap in r²SCAN is under 0.25 eV, which is too narrow for a finite field.", "Cell 4 gave no response to a field. The electrons didn't reach self-consistency.", "HSE06's highest filled and lowest empty levels at Γ may be a defect's.", "HSE06's shift is how much further apart it puts the six levels on each side of the gap, on average, than r²SCAN does.", "Tauc's line is fitted to the cells' mean r²SCAN spectrum of independent electrons, raised by HSE06's shift, where α is 100,000 to 400,000 cm⁻¹.", "The cells that have a spectrum have a mean density of 3.702 g/cm³.", "The index depends on the place and the shape of its cut. With a linear ramp from 0.2 eV below the cut to 0.2 eV above it, in place of the cap, it would be 2.520."]}, "run_times": ["melt and quench on a learned NEP in LAMMPS, and an anneal on PET-MAD-S 1.6, 6 runs (100 atoms): 872 to 1,520 s each on 4 vCPUs (AMD EPYC).", "r²SCAN+rVV10 relaxation in our DFT code, 6 runs (100 atoms): 125 to 277 s each on 8 vCPUs (AMD EPYC, Intel Xeon).", "r²SCAN optical spectrum and HSE06 levels in our DFT code, 6 runs (100 atoms): 108 to 378 s each on 16 vCPUs (AMD EPYC, Intel Xeon)."]}